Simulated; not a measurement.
{"formula": "GaAlO3", "space_group": "R32", "property": "point defect", "of": {"defect": "interstitial H"}, "method": {"name": "HSE06 supercell at one k-point, with the atoms relaxed from where r²SCAN left them after a search in PBEsol, and corrected for its size, with r²SCAN's changes of energy in a larger supercell of 190 atoms", "program": "VASP 6.6.1, with our DFT code for the band gap and the permittivities, and pydefect 0.10.1 for the correction", "known_error": "Hydrogen's levels were 0.09 eV from measured ones on average in eight semiconductors, though in wide gaps it came out deep where a shallow state is also seen; those tests had no larger supercell and no relaxation in the hybrid."}, "notes": ["Charges from +1 to −1 were calculated, in a supercell of 80 atoms whose images lie 9.8 Å apart. There, at one mean-value k-point, away from Γ, VASP relaxed 15 defect structures with PBEsol, and then, with r²SCAN, the best at each charge that the defect held. A relaxation stops, often at its first step in the second functional, once it is predicted to gain under 4 meV more in the first or 8 meV in the second, and that gain is counted. One that runs out of steps may have up to 50 meV left. The size correction (after Kumagai and Oba) uses a static permittivity of 10.7 to 14.9 by axis.", "Only its likeliest places were calculated, so a lower one may have been missed. Only the nearest neighbours are listed, so longer bonds may be left out.", "The remaining notes are on the crystal's structure and ground state.", "The gap in r²SCAN is typically 20 to 30% too narrow, by our tests."], "caution": "Some of these results are doubtful; see the notes after them.", "values": {"host_band_gap_eV": 6.03, "stable_charges": [1, -1], "transition_levels": [{"charges": "+1/-1", "above_valence_band_eV": 5.17, "below_conduction_band_eV": 0.86}]}, "structure": {"cell": {"a": 4.876, "c": 13.212}, "sites": [["Ga", "6c", 0, 0, 0.1043], ["Al", "6c", 0, 0, 0.3971], ["O", "9d", 0.3165, 0, 0], ["O", "9e", 0.7055, 0, 0.5]], "relaxed_in": "r²SCAN", "starting_structure": "an ordered model of a disordered alloy, made by putting other elements into a structure from the Materials Project or the Crystallography Open Database and relaxing it with the learned potential PET-OMat"}, "ground_state": {"method": "r²SCAN", "program": "our DFT code", "energy_above_hull_meV_per_atom": 20, "magnetic_order": "none"}, "notes_on_the_results": {"notes": ["VASP then relaxed the perfect cell and four of the defect's structures in HSE06, on the same lattice. The perfect cell's atoms hardly moved. The valence-band top is the perfect cell's highest level, moved by r²SCAN's step from its k-point to the true top. The gap of 6.03 eV is HSE06's by our DFT code on r²SCAN's structure, plus the 0.01 eV by which relaxing widened it at the cell's k-point.", "With r²SCAN, VASP also relaxed the states that are stable or nearly so in a larger supercell, of 190 atoms whose images lie 13.0 Å apart, and corrected them likewise. That changed their energies by +0.01 eV at +1, −0.03 eV at 0 and −0.02 eV at −1. HSE06 wasn't run in that cell, and its energies at those charges are given the same changes.", "As the Fermi level rises through the gap, the defect's charge goes from +1 to −1. (+1/−1) lies 5.17 eV above the valence-band top and 0.86 eV below the conduction-band bottom. It takes more than one electron at once (negative U), and there the charge 0 lies 0.83 eV higher by a hydrogen-like estimate.", "Counting from the valence-band top, the study from r²SCAN's energies, in HSE06's gap of 6.02 eV on r²SCAN's structure, has (+1/−1) at 5.12 eV.", "At a charge of +1, it has 1 O at 0.99 Å. At a charge of −1, it has 1 Ga at 1.61 Å and 1 Al at 1.79 Å.", "The defect's own relaxation in HSE06 gained 0.01 eV at +1, 0.00 eV at 0 and 0.01 eV at −1.", "From H₂ gas at 1000 K and 1 bar, whatever else that would form, H⁺ costs −1.80 eV with the Fermi level at the valence-band top.", "HSE06 often makes so wide a gap too narrow, by a few tenths of an eV or, in the widest, by over 2 eV, so levels may lie further from one edge or both than is given, and one just inside the true gap may be missed."]}, "run_times": {"this_property": ["Our DFT code, r²SCAN single point (10 atoms, 100 k-points): 5 s on 4 vCPUs (AMD EPYC).", "Our DFT code, HSE06 single point with band energies (10 atoms, 4×4×4 k-mesh, bands at 3 k-points): 18 s on 16 vCPUs (AMD EPYC).", "Our DFT code, r²SCAN single point with band energies (10 atoms, 6×6×6 k-mesh, bands at 4 k-points): 8 s on 4 vCPUs (AMD EPYC).", "Our DFT code, r²SCAN DFPT Γ-point phonons, permittivity and Born charges with their ground state (10 atoms, 100 k-points, further k-points of its own for the field's response): 11 s on 16 vCPUs (AMD EPYC).", "pydefect, finite-size charge corrections, 24 runs: 2 to 3 s each on 4 vCPUs (AMD EPYC), summing to 61 s.", "Its runs, timed or not, include those on the perfect crystal, and the semilocal search for the defect's structures."]}}